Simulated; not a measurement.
{"material": "RuAl(110) on Mo₂N(001) (anti-anatase structure)", "family": "metal films on ceramics with which they would react", "design": {"metal": "RuAl(110)", "substrate": "Mo2N(001)"}, "interface": "RuAl(110) on Mo₂N(001) (anti-anatase structure)", "metal_structure": "caesium chloride", "model": "A clean film on a clean face, at 0 K. It is strained to a common cell with at least six of its atoms to a layer, and never to a smaller one or a multiple of that, even where the two lattices match, so it usually meets the face at many different sites. The work of adhesion is the work to part them, or twice the metal's surface energy if that is less. The contact angle follows from it by the Young–Dupré equation.", "method": "r²SCAN+rVV10 with PAW at 450 eV, in the DFT code. The learned potential PET-MAD searched for the face's reconstruction and the film's placing, and DFT relaxed the lowest that it found, with the ceramic's lower half held and the film's outer layers rigid. There is no dipole correction. Each material's crystal and surface energy, and an insulator's band edges, were calculated once beforehand, and aren't among this design's timed runs.", "check_against_measurements": {"summary": "This method failed its check. On 45 pairs that would react, changes in the work of adhesion were 1.3 J/m² from those of liquid drops, mostly read at second hand, where 0.45 was allowed and predicting none gives 0.94. Under half of the large changes had the right sign. The drops' works were divided by 0.78, for temperature. A real drop lies on the products of its reaction, while this film lies on the unreacted crystal. The angle was not scored, and the height and any barrier are unchecked.", "properties": {}}, "warnings": ["The film is perfectly ordered, and none of its elements is let gather at a face. Its contact angle is only formal."], "work_of_adhesion_J_per_m2": 3.78, "work_to_part_J_per_m2": 3.78, "work_to_part_before_sides_relax_J_per_m2": 4.52, "work_to_part_by_PET_MAD_J_per_m2": 3.27, "given_back_as_sides_relax_J_per_m2": {"film": 0.32, "ceramic": 0.42}, "contact_angle_degrees": 67, "metal_surface_energy_J_per_m2": 2.7, "ceramic_surface_energy_mean_of_both_faces_J_per_m2": 2.3, "first_layer_above_highest_ceramic_atom_angstrom": 2.33, "first_layer_to_nearest_ceramic_atom": {"Al–Mo": {"least_angstrom": 2.63, "mean_angstrom": 2.75, "film_atoms": 3, "film_atoms_near_the_least": 3, "near_means_within_angstrom": 0.35}, "Al–N": {"least_angstrom": 2.44, "mean_angstrom": 2.76, "film_atoms": 3, "film_atoms_near_the_least": 2, "near_means_within_angstrom": 0.35}, "Ru–Mo": {"least_angstrom": 2.5, "mean_angstrom": 2.62, "film_atoms": 3, "film_atoms_near_the_least": 2, "near_means_within_angstrom": 0.35}, "Ru–N": {"least_angstrom": 3.24, "mean_angstrom": 3.37, "film_atoms": 3, "film_atoms_near_the_least": 2, "near_means_within_angstrom": 0.35}}, "in_the_top_angstrom_of_a_cell_of_the_bare_face": "1 N and 2 Mo", "area_angstrom2": 36.1, "film_principal_strains": [0.0089, -0.0488], "angle_as_laid_between_film_shortest_in_plane_bond_and_face_shortest_repeat_degrees": 33.7, "k_mesh": [6, 3, 1], "crystals": ["Mo₂N is indexed in I41/amd, with a = 4.248 Å, c = 7.903 Å, as DFT relaxed it. It started from the Crystallography Open Database's entry 1541975, which PET-MAD relaxed first.", "RuAl is indexed in Pm-3m, with a = 2.977 Å, as DFT relaxed it. It started from the Crystallography Open Database's entry 1527371, which PET-MAD relaxed first."], "structure_relaxed_by_PET_MAD": {"cell_angstrom": [[4.248, 0.0, 0.0], [0.0, 8.495, 0.0], [0.0, 0.0, 29.946]], "elements": ["Mo", "Mo", "N", "N", "Mo", "Mo", "Mo", "Mo", "N", "N", "Mo", "Mo", "Mo", "Mo", "N", "N", "Mo", "Mo", "Mo", "Mo", "N", "N", "Mo", "Mo", "Mo", "Mo", "N", "N", "Mo", "Mo", "Mo", "Mo", "N", "N", "Mo", "Mo", "Al", "Al", "Al", "Ru", "Ru", "Ru", "Al", "Al", "Al", "Ru", "Ru", "Ru", "Al", "Al", "Al", "Ru", "Ru", "Ru", "Al", "Al", "Al", "Ru", "Ru", "Ru"], "positions_angstrom": [[0.012, 0.001, 5.77], [0.012, 4.249, 5.77], [4.247, 2.123, 5.5], [4.247, 6.371, 5.5], [2.124, 2.125, 5.861], [2.124, 6.373, 5.861], [2.127, 8.494, 7.546], [2.127, 4.246, 7.546], [4.247, 8.495, 7.765], [4.247, 4.247, 7.765], [4.241, 2.124, 7.66], [4.241, 6.371, 7.66], [2.124, 2.124, 9.612], [2.124, 6.372, 9.612], [2.124, 0.0, 9.722], [2.124, 4.248, 9.722], [0.0, 0.0, 9.832], [0.0, 4.248, 9.832], [0.001, 2.128, 11.492], [0.001, 6.375, 11.479], [2.119, 2.121, 11.706], [2.119, 6.37, 11.677], [2.127, 0.003, 11.808], [2.127, 4.236, 11.805], [4.243, 0.025, 13.722], [4.242, 4.231, 13.717], [-0.005, 2.126, 13.57], [-0.004, 6.374, 13.526], [2.13, 2.088, 13.842], [2.125, 6.344, 13.782], [2.122, 8.358, 15.712], [2.121, 4.333, 15.71], [-0.013, -0.065, 15.756], [-0.012, 4.23, 15.754], [4.281, 2.075, 15.683], [4.254, 6.327, 15.601], [4.227, 4.883, 18.023], [4.227, 7.776, 18.021], [4.222, 10.579, 18.335], [2.101, 3.385, 18.013], [2.104, 6.331, 17.766], [2.099, 9.276, 18.019], [2.103, 4.941, 20.116], [2.102, 7.719, 20.119], [2.102, 10.579, 20.29], [4.226, 3.539, 20.234], [4.227, 6.33, 20.148], [4.224, 9.122, 20.233], [4.226, 4.913, 22.341], [4.226, 7.745, 22.341], [4.226, 10.577, 22.341], [2.103, 3.497, 22.341], [2.103, 6.329, 22.341], [2.103, 9.161, 22.341], [2.103, 4.913, 24.446], [2.103, 7.745, 24.446], [2.103, 10.577, 24.446], [4.226, 3.497, 24.446], [4.226, 6.329, 24.446], [4.226, 9.161, 24.446]]}, "structure_relaxed_by_DFT": {"cell_angstrom": [[4.248, 0.0, 0.0], [0.0, 8.495, 0.0], [0.0, 0.0, 29.946]], "elements": ["Mo", "Mo", "N", "N", "Mo", "Mo", "Mo", "Mo", "N", "N", "Mo", "Mo", "Mo", "Mo", "N", "N", "Mo", "Mo", "Mo", "Mo", "N", "N", "Mo", "Mo", "Mo", "Mo", "N", "N", "Mo", "Mo", "Mo", "Mo", "N", "N", "Mo", "Mo", "Al", "Al", "Al", "Ru", "Ru", "Ru", "Al", "Al", "Al", "Ru", "Ru", "Ru", "Al", "Al", "Al", "Ru", "Ru", "Ru", "Al", "Al", "Al", "Ru", "Ru", "Ru"], "positions_angstrom": [[0.012, 0.001, 5.77], [0.012, 4.249, 5.77], [4.247, 2.123, 5.5], [4.247, 6.371, 5.5], [2.124, 2.125, 5.861], [2.124, 6.373, 5.861], [2.127, 8.494, 7.546], [2.127, 4.246, 7.546], [4.247, 8.495, 7.765], [4.247, 4.247, 7.765], [4.241, 2.124, 7.66], [4.241, 6.371, 7.66], [2.124, 2.124, 9.612], [2.124, 6.372, 9.612], [2.124, 0.0, 9.722], [2.124, 4.248, 9.722], [0.0, 0.0, 9.832], [0.0, 4.248, 9.832], [-0.001, 2.123, 11.493], [-0.001, 6.371, 11.494], [2.122, 2.117, 11.714], [2.121, 6.366, 11.695], [2.125, 0.001, 11.808], [2.125, 4.232, 11.808], [4.238, 0.01, 13.634], [4.238, 4.227, 13.626], [0.004, 2.117, 13.57], [0.003, 6.365, 13.555], [2.134, 2.111, 13.847], [2.13, 6.359, 13.796], [2.12, 8.374, 15.675], [2.12, 4.339, 15.674], [-0.009, -0.033, 15.685], [-0.009, 4.248, 15.678], [4.275, 2.106, 15.681], [4.264, 6.357, 15.622], [4.233, 4.901, 18.031], [4.233, 7.804, 18.034], [4.228, 10.6, 18.314], [2.106, 3.411, 17.994], [2.11, 6.353, 17.716], [2.106, 9.296, 17.996], [2.109, 4.962, 20.113], [2.109, 7.741, 20.113], [2.108, 10.6, 20.268], [4.232, 3.561, 20.206], [4.233, 6.352, 20.132], [4.232, 9.143, 20.206], [4.232, 4.935, 22.308], [4.232, 7.767, 22.308], [4.232, 10.599, 22.308], [2.108, 3.519, 22.308], [2.108, 6.351, 22.308], [2.108, 9.183, 22.308], [2.108, 4.935, 24.413], [2.108, 7.767, 24.413], [2.108, 10.599, 24.413], [4.232, 3.519, 24.413], [4.232, 6.351, 24.413], [4.232, 9.183, 24.413]]}, "notes_on_the_results": {"warnings": ["By PET-MAD's energies of known phases, these two would react, by 0.18 eV an atom. This is their contact before any new phase has grown."]}, "run_times": ["search of a film's placings with PET-MAD (60 atoms): 55 s on 16 vCPUs (AMD EPYC).", "r²SCAN+rVV10 relaxation of a slab, 5 runs (24 to 60 atoms): 74 to 487 s each on 16 vCPUs (AMD EPYC, Intel Xeon)."]}